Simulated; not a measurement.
{"material": "amorphous Hf₀.₉Sc₀.₁O₁.₉₅ on Si", "family": "amorphous oxides melted in DFT on cubic channels", "design": {"channel": "Si", "host": "Hf", "guest": "Sc", "share": 0.1, "nitrogen": 0}, "what": "one periodic stack of amorphous Hf₀.₉Sc₀.₁O₁.₉₅ and Si(001), with two interfaces", "formula": "Hf34Sc4O90Si88", "method": "A stack is periodic, with two abrupt interfaces on Si(001), and has no native oxide, interlayer, hydrogen or fixed charge. The insulator has just enough extra anions to take the electrons of the faces' cut bonds. The insulator was first melted and quenched between the faces by the learned potential PET-MAD. It was melted again by Langevin dynamics in r²SCAN (420 eV, Γ point, steps of 3 fs, every mass set to 25 u), for 3.6 ps at 4500 K, and cooled over 8.1 ps. The channel was held as the potential had left it, and its outer three planes were freed below 1100 K. Then r²SCAN relaxed it for up to about eight steps at one k-point, with the channel's inner planes held, and lined up the two sides by the potentials at their atoms. The insulator's edges are medians over 6 cells of the glass alone, which PET-MAD quenched and r²SCAN relaxed. They are from PBE0 with 1/ε∞ of exact exchange, in one snapshot of PET-MAD's zero-point and 300 K vibrations. The channel's edges are HSE06's at r²SCAN's lattice, with the valence edge raised as spin–orbit coupling raises r²SCAN's. The code is our DFT code, but for the channel's lattice and spin–orbit shift and the glass's ε∞, which are VASP's.", "check_against_measurements": {"summary": "This method failed its check, on eight pairs whose measured values were already known, all by internal photoemission in one group. The insulator's conduction edge over the channel's valence edge was 0.46 eV off about its mean miss (root mean square), where 0.35 was asked. The same stacks gave about 0.6 without the DFT melt, and one value for every pair would give 0.22. The edge lay 0.4 eV too low on silicon, on average, with ZrO₂'s 0.9 eV too low, and 0.4 eV too high on Ge and GaAs. Barriers for holes weren't scored. The channel's gap, which the barrier for electrons subtracts, is unchecked, as are the density, the permittivity and the bonds.", "properties": {}}, "caveats": ["The channel's faces keep much of the shape that the potential gave them. In trials, about three quarters of silicon's bonds to the insulator outlasted the DFT melt, and a third of Ge's and GaAs's. A silica-rich glass may melt only in part, as half or more of a silica layer's bonds outlasted it too.", "A stack has a gap if r²SCAN gives it over 0.3 eV at its one k-point. The others are averaged in, and the mean is unsound if they are the majority.", "By our own rule, a cell is partly crystallised if its cations' strongest Bragg peak is over half a perfect crystal's. Glassy ones have 0.15 to 0.4 of it, and some lie between.", "The hybrid's gaps of these glasses can miss those of real films by about 2 eV either way. Silica's is 9.9 eV against a measured 8.9 (Afanas'ev and Stesmans, 2000)."], "against_photoemission": "This very pair wasn't compared. In the check's HfO₂ on Si, the insulator's conduction edge over the channel's valence edge is 0.22 eV below the median of 3 series of measurements (whose values span 0.1 eV), and the barrier for holes is 0.84 eV above the median of 6 series of measurements (whose values span 0.6 eV). In the check's Hf₀.₉Si₀.₁O₂ on Si, without the DFT melt, the insulator's conduction edge over the channel's valence edge is 0.25 eV below one group's measured value, and the barrier for holes is 0.63 eV above one group's measured value. This design may miss by another amount.", "this_stack": {"electron_barrier_ev": 1.336, "hole_barrier_ev": 3.607, "r2scan_gap_at_one_k_point_ev": 1.047}, "mean_of_all_stacks": {"electron_barrier_ev": 1.603, "hole_barrier_ev": 3.341, "percent_with_a_gap": 100.0}, "partly_crystallised": false, "strongest_bragg_peak_of_the_cations": 0.354, "mean_atom_of_the_channel_faces": {"bonds_to_insulator_anions": 2.062, "bonds_to_insulator_cations": 0.0, "bonds_along_the_face": 0.0, "share_with_under_four_bonds": 0.0}, "largest_force_left_ev_angstrom": 0.114, "without_the_dft_melt": {"electron_barrier_ev": 2.219, "hole_barrier_ev": 2.725}, "share_of_face_bonds_that_outlasted_the_dft_melt": 0.78, "share_of_insulator_bonds_that_outlasted_it": 0.14, "oxygen_oxygen_bonds": 0, "structure_from_learned_potential": {"lattice_angstrom": [[10.88, 0.0, 0.0], [0.0, 10.88, 0.0], [0.0, 0.0, 30.184]], "sites_fractional": [["Si", 0.9937, 0.9674, 0.4536], ["Si", 0.2788, 0.2807, 0.4373], ["Si", 0.9596, 0.4774, 0.45], ["Si", 0.2448, 0.7613, 0.4506], ["Si", 0.5341, 0.0277, 0.4502], ["Si", 0.7413, 0.2437, 0.4563], ["Si", 0.4752, 0.486, 0.4514], ["Si", 0.7812, 0.7801, 0.4355], ["Si", 0.1146, 0.3807, 0.406], ["Si", 0.3762, 0.1155, 0.4062], ["Si", 0.1191, 0.8684, 0.4017], ["Si", 0.3679, 0.6268, 0.4076], ["Si", 0.6254, 0.3774, 0.4093], ["Si", 0.8833, 0.1257, 0.413], ["Si", 0.6191, 0.8784, 0.4033], ["Si", 0.8692, 0.6147, 0.4004], ["Si", 0.999, 0.2452, 0.3622], ["Si", 0.2465, 0.9978, 0.3603], ["Si", 0.9966, 0.7454, 0.3582], ["Si", 0.248, 0.5023, 0.361], ["Si", 0.5008, 0.2523, 0.3619], ["Si", 0.7581, 0.0053, 0.3621], ["Si", 0.4962, 0.746, 0.3611], ["Si", 0.7393, 0.4947, 0.3589], ["Si", 0.125, 0.125, 0.3154], ["Si", 0.375, 0.375, 0.3154], ["Si", 0.125, 0.625, 0.3154], ["Si", 0.375, 0.875, 0.3154], ["Si", 0.625, 0.125, 0.3154], ["Si", 0.875, 0.375, 0.3154], ["Si", 0.625, 0.625, 0.3154], ["Si", 0.875, 0.875, 0.3154], ["Si", 0.0, 0.0, 0.2703], ["Si", 0.25, 0.25, 0.2703], ["Si", 0.0, 0.5, 0.2703], ["Si", 0.25, 0.75, 0.2703], ["Si", 0.5, 0.0, 0.2703], ["Si", 0.75, 0.25, 0.2703], ["Si", 0.5, 0.5, 0.2703], ["Si", 0.75, 0.75, 0.2703], ["Si", 0.125, 0.375, 0.2253], ["Si", 0.375, 0.125, 0.2253], ["Si", 0.125, 0.875, 0.2253], ["Si", 0.375, 0.625, 0.2253], ["Si", 0.625, 0.375, 0.2253], ["Si", 0.875, 0.125, 0.2253], ["Si", 0.625, 0.875, 0.2253], ["Si", 0.875, 0.625, 0.2253], ["Si", 0.0, 0.25, 0.1802], ["Si", 0.25, 0.0, 0.1802], ["Si", 0.0, 0.75, 0.1802], ["Si", 0.25, 0.5, 0.1802], ["Si", 0.5, 0.25, 0.1802], ["Si", 0.75, 0.0, 0.1802], ["Si", 0.5, 0.75, 0.1802], ["Si", 0.75, 0.5, 0.1802], ["Si", 0.125, 0.125, 0.1352], ["Si", 0.375, 0.375, 0.1352], ["Si", 0.125, 0.625, 0.1352], ["Si", 0.375, 0.875, 0.1352], ["Si", 0.625, 0.125, 0.1352], ["Si", 0.875, 0.375, 0.1352], ["Si", 0.625, 0.625, 0.1352], ["Si", 0.875, 0.875, 0.1352], ["Si", 0.002, 0.999, 0.0874], ["Si", 0.2494, 0.2506, 0.0875], ["Si", 0.0018, 0.4983, 0.0869], ["Si", 0.2513, 0.752, 0.0901], ["Si", 0.5044, 0.9977, 0.0883], ["Si", 0.7531, 0.2473, 0.092], ["Si", 0.5002, 0.5003, 0.09], ["Si", 0.7524, 0.7499, 0.0866], ["Si", 0.1321, 0.377, 0.0385], ["Si", 0.3792, 0.1255, 0.0437], ["Si", 0.1378, 0.8801, 0.0419], ["Si", 0.3757, 0.6256, 0.0453], ["Si", 0.6295, 0.3724, 0.0485], ["Si", 0.8725, 0.1278, 0.0441], ["Si", 0.6328, 0.8784, 0.0391], ["Si", 0.8751, 0.6222, 0.0395], ["Si", 0.9799, 0.2656, 0.9983], ["Si", 0.2929, 0.98, 0.9941], ["Si", 0.0322, 0.732, 0.0005], ["Si", 0.2414, 0.5301, 0.9931], ["Si", 0.5183, 0.2436, 0.0017], ["Si", 0.7271, 0.0409, 0.9931], ["Si", 0.4882, 0.7578, 0.9992], ["Si", 0.7633, 0.4645, 0.9975], ["O", 0.3777, 0.507, 0.7007], ["O", 0.9736, 0.7967, 0.6801], ["O", 0.7367, 0.7224, 0.6411], ["O", 0.503, 0.9927, 0.6237], ["Hf", 0.8212, 0.3668, 0.5481], ["O", 0.9257, 0.9635, 0.7744], ["O", 0.9788, 0.1006, 0.697], ["O", 0.4453, 0.5384, 0.604], ["Hf", 0.8691, 0.9407, 0.7042], ["O", 0.5224, 0.984, 0.5], ["O", 0.1497, 0.2691, 0.8711], ["O", 0.1926, 0.2942, 0.7431], ["O", 0.2097, 0.5944, 0.844], ["O", 0.9942, 0.5713, 0.4879], ["Hf", 0.3384, 0.7278, 0.8437], ["Sc", 0.5968, 0.1663, 0.7314], ["Sc", 0.7807, 0.8388, 0.7994], ["Hf", 0.2157, 0.8945, 0.5295], ["Hf", 0.0235, 0.6274, 0.6924], ["Hf", 0.9309, 0.7913, 0.8974], ["Hf", 0.7887, 0.8349, 0.5957], ["O", 0.4603, 0.2782, 0.7034], ["Hf", 0.9931, 0.1757, 0.89], ["O", 0.7285, 0.2453, 0.5099], ["Hf", 0.0515, 0.6273, 0.546], ["O", 0.4884, 0.014, 0.7259], ["O", 0.1287, 0.6258, 0.9822], ["O", 0.7644, 0.4884, 0.8339], ["O", 0.1351, 0.5667, 0.6429], ["O", 0.5129, 0.7567, 0.6977], ["O", 0.7741, 0.873, 0.878], ["O", 0.0227, 0.474, 0.8084], ["O", 0.2534, 0.0497, 0.8395], ["Hf", 0.8595, 0.4779, 0.77], ["O", 0.312, 0.7603, 0.6582], ["Hf", 0.5173, 0.9159, 0.5598], ["O", 0.5186, 0.2379, 0.6069], ["O", 0.7937, 0.9824, 0.644], ["O", 0.1959, 0.8154, 0.8055], ["Hf", 0.8254, 0.1359, 0.7923], ["O", 0.6589, 0.723, 0.8292], ["O", 0.2075, 0.527, 0.564], ["Hf", 0.2885, 0.6553, 0.605], ["O", 0.8785, 0.3736, 0.9837], ["O", 0.164, 0.7727, 0.5759], ["Hf", 0.5595, 0.6048, 0.5573], ["O", 0.5209, 0.4094, 0.78], ["O", 0.8658, 0.2965, 0.7539], ["O", 0.5129, 0.129, 0.8729], ["O", 0.3168, 0.3594, 0.8169], ["O", 0.8118, 0.248, 0.5976], ["O", 0.4859, 0.6338, 0.874], ["O", 0.5434, 0.4162, 0.8701], ["Sc", 0.8781, 0.2875, 0.686], ["Hf", 0.3471, 0.68, 0.7241], ["O", 0.7535, 0.8142, 0.733], ["Hf", 0.4135, 0.9169, 0.6764], ["O", 0.9833, 0.4483, 0.5686], ["O", 0.3084, 0.335, 0.6354], ["O", 0.3182, 0.877, 0.473], ["Hf", 0.5836, 0.5559, 0.8142], ["Hf", 0.4941, 0.4902, 0.9294], ["O", 0.2844, 0.0433, 0.9453], ["O", 0.7008, 0.4925, 0.5602], ["O", 0.6501, 0.2211, 0.7945], ["O", 0.7812, 0.6755, 0.9159], ["Hf", 0.2017, 0.2143, 0.8086], ["O", 0.335, 0.0075, 0.5607], ["O", 0.3877, 0.8635, 0.9853], ["O", 0.3972, 0.1736, 0.7824], ["Hf", 0.1462, 0.1605, 0.6988], ["O", 0.8764, 0.8683, 0.4615], ["Hf", 0.6254, 0.7565, 0.8955], ["O", 0.5368, 0.6764, 0.9555], ["Hf", 0.8298, 0.4994, 0.8951], ["Hf", 0.3647, 0.3749, 0.7472], ["O", 0.6225, 0.5032, 0.6698], ["Hf", 0.4906, 0.3951, 0.6508], ["Hf", 0.3575, 0.9863, 0.7778], ["O", 0.5132, 0.553, 0.4968], ["O", 0.0588, 0.2945, 0.6588], ["O", 0.4246, 0.6442, 0.7842], ["O", 0.948, 0.3646, 0.8929], ["O", 0.4118, 0.7549, 0.5635], ["O", 0.6901, 0.991, 0.5699], ["O", 0.6959, 0.5679, 0.7575], ["O", 0.6939, 0.4728, 0.9473], ["O", 0.3128, 0.5086, 0.9455], ["O", 0.4323, 0.8899, 0.8265], ["Hf", 0.6841, 0.1308, 0.6173], ["O", 0.2771, 0.0699, 0.6605], ["O", 0.4777, 0.3309, 0.9608], ["Hf", 0.0716, 0.9574, 0.8166], ["O", 0.3112, 0.8646, 0.7313], ["O", 0.9017, 0.48, 0.6984], ["O", 0.0733, 0.9798, 0.4991], ["O", 0.646, 0.7684, 0.556], ["O", 0.7547, 0.0735, 0.7338], ["O", 0.8717, 0.3736, 0.4719], ["Sc", 0.1062, 0.4522, 0.8688], ["Hf", 0.3736, 0.9856, 0.8911], ["O", 0.7773, 0.0217, 0.9436], ["O", 0.9673, 0.7891, 0.8282], ["O", 0.9845, 0.8086, 0.9584], ["O", 0.6948, 0.229, 0.6747], ["O", 0.9193, 0.7433, 0.5651], ["O", 0.1806, 0.0594, 0.76], ["O", 0.9377, 0.645, 0.7566], ["O", 0.7066, 0.9994, 0.817], ["O", 0.6135, 0.1386, 0.9831], ["O", 0.8164, 0.1675, 0.8651], ["Hf", 0.0798, 0.6571, 0.7999], ["O", 0.5484, 0.9182, 0.9084], ["Hf", 0.5017, 0.2714, 0.8297], ["Hf", 0.6688, 0.6639, 0.6981], ["Hf", 0.1413, 0.3839, 0.6063], ["O", 0.1963, 0.2308, 0.5737], ["O", 0.9842, 0.6043, 0.8867], ["O", 0.2964, 0.8238, 0.8956], ["O", 0.1688, 0.7215, 0.4952], ["Hf", 0.3396, 0.1623, 0.6053], ["O", 0.3731, 0.3741, 0.4615], ["Hf", 0.6864, 0.0421, 0.883], ["O", 0.167, 0.6337, 0.7381], ["O", 0.0163, 0.1511, 0.8162], ["O", 0.0203, 0.1891, 0.955], ["O", 0.0136, 0.9782, 0.8798], ["O", 0.6334, 0.135, 0.4447]]}, "structure_after_r2scan_melt": {"lattice_angstrom": [[10.88, 0.0, 0.0], [0.0, 10.88, 0.0], [0.0, 0.0, 30.184]], "sites_fractional": [["Si", 0.9784, 0.9763, 0.4462], ["Si", 0.2827, 0.2745, 0.4479], ["Si", 0.9735, 0.4837, 0.4543], ["Si", 0.2464, 0.7691, 0.4678], ["Si", 0.5379, 0.0493, 0.4493], ["Si", 0.762, 0.2429, 0.4579], ["Si", 0.486, 0.4818, 0.4514], ["Si", 0.7744, 0.7722, 0.4478], ["Si", 0.1267, 0.3831, 0.409], ["Si", 0.3851, 0.1339, 0.4031], ["Si", 0.1297, 0.866, 0.4083], ["Si", 0.3809, 0.6428, 0.4149], ["Si", 0.635, 0.3759, 0.4101], ["Si", 0.8816, 0.1312, 0.4069], ["Si", 0.6263, 0.8849, 0.409], ["Si", 0.8771, 0.627, 0.4054], ["Si", 0.0068, 0.2545, 0.3624], ["Si", 0.2516, 0.0001, 0.3625], ["Si", 0.0036, 0.7513, 0.3607], ["Si", 0.2516, 0.5114, 0.3642], ["Si", 0.5097, 0.2581, 0.3592], ["Si", 0.7521, 0.0035, 0.3615], ["Si", 0.5024, 0.7583, 0.3627], ["Si", 0.7477, 0.501, 0.3617], ["Si", 0.125, 0.125, 0.3154], ["Si", 0.375, 0.375, 0.3154], ["Si", 0.125, 0.625, 0.3154], ["Si", 0.375, 0.875, 0.3154], ["Si", 0.625, 0.125, 0.3154], ["Si", 0.875, 0.375, 0.3154], ["Si", 0.625, 0.625, 0.3154], ["Si", 0.875, 0.875, 0.3154], ["Si", 0.0, 0.0, 0.2703], ["Si", 0.25, 0.25, 0.2703], ["Si", 0.0, 0.5, 0.2703], ["Si", 0.25, 0.75, 0.2703], ["Si", 0.5, 0.0, 0.2703], ["Si", 0.75, 0.25, 0.2703], ["Si", 0.5, 0.5, 0.2703], ["Si", 0.75, 0.75, 0.2703], ["Si", 0.125, 0.375, 0.2253], ["Si", 0.375, 0.125, 0.2253], ["Si", 0.125, 0.875, 0.2253], ["Si", 0.375, 0.625, 0.2253], ["Si", 0.625, 0.375, 0.2253], ["Si", 0.875, 0.125, 0.2253], ["Si", 0.625, 0.875, 0.2253], ["Si", 0.875, 0.625, 0.2253], ["Si", 0.0, 0.25, 0.1802], ["Si", 0.25, 0.0, 0.1802], ["Si", 0.0, 0.75, 0.1802], ["Si", 0.25, 0.5, 0.1802], ["Si", 0.5, 0.25, 0.1802], ["Si", 0.75, 0.0, 0.1802], ["Si", 0.5, 0.75, 0.1802], ["Si", 0.75, 0.5, 0.1802], ["Si", 0.125, 0.125, 0.1352], ["Si", 0.375, 0.375, 0.1352], ["Si", 0.125, 0.625, 0.1352], ["Si", 0.375, 0.875, 0.1352], ["Si", 0.625, 0.125, 0.1352], ["Si", 0.875, 0.375, 0.1352], ["Si", 0.625, 0.625, 0.1352], ["Si", 0.875, 0.875, 0.1352], ["Si", 0.0015, 0.9992, 0.0881], ["Si", 0.2521, 0.2431, 0.0871], ["Si", 0.9986, 0.499, 0.0908], ["Si", 0.2577, 0.7435, 0.0911], ["Si", 0.5011, 0.9987, 0.086], ["Si", 0.7529, 0.2429, 0.0897], ["Si", 0.502, 0.4967, 0.0894], ["Si", 0.7498, 0.7488, 0.088], ["Si", 0.1196, 0.3736, 0.0444], ["Si", 0.3694, 0.1123, 0.0357], ["Si", 0.1265, 0.8622, 0.0472], ["Si", 0.3763, 0.6128, 0.0427], ["Si", 0.6216, 0.3605, 0.045], ["Si", 0.8724, 0.1183, 0.0393], ["Si", 0.6245, 0.8708, 0.0379], ["Si", 0.8688, 0.6183, 0.044], ["Si", 0.9766, 0.2688, 0.9977], ["Si", 0.2599, 0.9507, 0.9939], ["Si", 0.0195, 0.7209, 0.0033], ["Si", 0.224, 0.5157, 0.0005], ["Si", 0.5193, 0.2279, 0.9973], ["Si", 0.7254, 0.0225, 0.9903], ["Si", 0.4823, 0.7512, 0.9967], ["Si", 0.7605, 0.471, 0.0014], ["O", 0.9578, 0.2021, 0.6541], ["O", 0.1001, 0.9145, 0.6495], ["O", 0.7379, 0.5254, 0.5641], ["O", 0.2782, 0.8936, 0.4988], ["Hf", 0.6164, 0.6508, 0.5368], ["O", 0.9339, 0.9859, 0.7434], ["O", 0.004, 0.7129, 0.583], ["O", 0.7205, 0.7862, 0.5981], ["Hf", 0.9544, 0.93, 0.8117], ["O", 0.4823, 0.0286, 0.4985], ["O", 0.5992, 0.0928, 0.848], ["O", 0.1255, 0.381, 0.7747], ["O", 0.7067, 0.5288, 0.956], ["O", 1.0, 0.5231, 0.5066], ["Hf", 0.2449, 0.623, 0.8473], ["Sc", 0.5831, 0.7572, 0.8041], ["Sc", 0.8407, 0.6372, 0.7197], ["Hf", 0.1816, 0.0575, 0.5232], ["Hf", 0.1031, 0.5232, 0.7315], ["Hf", 0.7023, 0.1437, 0.7924], ["Hf", 0.5474, 0.0486, 0.6469], ["O", 0.015, 0.4309, 0.6854], ["Hf", 0.6466, 0.6117, 0.895], ["O", 0.7856, 0.2293, 0.5166], ["Hf", 0.7558, 0.9025, 0.7316], ["O", 0.8992, 0.0057, 0.5941], ["O", 0.1185, 0.6176, 0.989], ["O", 0.4181, 0.2869, 0.8522], ["O", 0.7228, 0.1301, 0.6469], ["O", 0.5406, 0.6066, 0.6035], ["O", 0.1231, 0.8779, 0.7843], ["O", 0.2503, 0.735, 0.9044], ["O", 0.7607, 0.9794, 0.9397], ["Hf", 0.8865, 0.6478, 0.8294], ["O", 0.344, 0.3073, 0.7424], ["Hf", 0.7575, 0.1367, 0.5805], ["O", 0.4895, 0.1956, 0.6858], ["O", 0.7166, 0.0914, 0.7291], ["O", 0.2337, 0.6139, 0.7794], ["Hf", 0.844, 0.4223, 0.904], ["O", 0.6828, 0.4336, 0.8804], ["O", 0.8739, 0.8262, 0.6788], ["Hf", 0.4345, 0.9288, 0.5483], ["O", 0.4741, 0.9895, 0.9151], ["O", 0.1137, 0.2137, 0.8288], ["Hf", 0.8596, 0.4071, 0.5411], ["O", 0.4301, 0.7082, 0.6703], ["O", 0.4241, 0.8083, 0.769], ["O", 0.3448, 0.1119, 0.8017], ["O", 0.9308, 0.5327, 0.7694], ["O", 0.0875, 0.1631, 0.5671], ["O", 0.2588, 0.1811, 0.9014], ["O", 0.8344, 0.0608, 0.8329], ["Sc", 0.0853, 0.3664, 0.632], ["Hf", 0.3626, 0.5534, 0.632], ["O", 0.6335, 0.9153, 0.6787], ["Hf", 0.6119, 0.7439, 0.6523], ["O", 0.2642, 0.7006, 0.6031], ["O", 0.7685, 0.3179, 0.5956], ["O", 0.4864, 0.7735, 0.5295], ["Hf", 0.0908, 0.8326, 0.9079], ["Hf", 0.3358, 0.341, 0.9114], ["O", 0.1855, 0.9593, 0.9456], ["O", 0.5444, 0.5251, 0.499], ["O", 0.8539, 0.254, 0.7669], ["O", 0.7047, 0.3655, 0.6896], ["Hf", 0.2929, 0.9398, 0.7796], ["O", 0.4903, 0.5339, 0.7435], ["O", 0.3697, 0.848, 0.9793], ["O", 0.9545, 0.4788, 0.851], ["Hf", 0.8913, 0.8275, 0.6123], ["O", 0.8741, 0.8783, 0.4619], ["Hf", 0.4188, 0.8195, 0.9016], ["O", 0.5223, 0.7035, 0.9454], ["Hf", 0.9765, 0.3351, 0.8102], ["Hf", 0.0676, 0.0865, 0.6231], ["O", 0.2626, 0.5407, 0.6915], ["Hf", 0.6649, 0.4592, 0.6268], ["Hf", 0.2947, 0.8501, 0.6406], ["O", 0.5889, 0.0695, 0.5801], ["O", 0.2652, 0.9765, 0.5817], ["O", 0.4908, 0.4254, 0.653], ["O", 0.0395, 0.2235, 0.9531], ["O", 0.2243, 0.4692, 0.6008], ["O", 0.1954, 0.216, 0.649], ["O", 0.8519, 0.8332, 0.8565], ["O", 0.605, 0.8099, 0.8729], ["O", 0.2665, 0.4608, 0.9531], ["O", 0.0656, 0.7098, 0.8522], ["Hf", 0.8158, 0.2239, 0.6969], ["O", 0.2459, 0.8155, 0.7075], ["O", 0.4717, 0.2944, 0.9514], ["Hf", 0.0615, 0.861, 0.716], ["O", 0.5976, 0.2825, 0.773], ["O", 0.3662, 0.013, 0.6662], ["O", 0.0309, 0.0214, 0.4951], ["O", 0.4781, 0.8791, 0.6144], ["O", 0.6992, 0.63, 0.8255], ["O", 0.8629, 0.3854, 0.4699], ["Sc", 0.0689, 0.1548, 0.8924], ["Hf", 0.4195, 0.095, 0.8659], ["O", 0.9128, 0.2678, 0.8745], ["O", 0.4297, 0.6657, 0.8532], ["O", 0.9825, 0.7885, 0.9566], ["O", 0.0312, 0.6822, 0.7117], ["O", 0.7349, 0.7151, 0.4951], ["O", 0.7386, 0.5981, 0.6597], ["O", 0.9959, 0.4452, 0.5828], ["O", 0.8782, 0.7749, 0.773], ["O", 0.6286, 0.1344, 0.9812], ["O", 0.0529, 0.9789, 0.8694], ["Hf", 0.3666, 0.6608, 0.7334], ["O", 0.2084, 0.0531, 0.7328], ["Hf", 0.2765, 0.2911, 0.8062], ["Hf", 0.5231, 0.3613, 0.7225], ["Hf", 0.1207, 0.5961, 0.5592], ["O", 0.2364, 0.1997, 0.4913], ["O", 0.2494, 0.4455, 0.8586], ["O", 0.3485, 0.9206, 0.8464], ["O", 0.1958, 0.6709, 0.5041], ["Hf", 0.3045, 0.1665, 0.6973], ["O", 0.3813, 0.3793, 0.4641], ["Hf", 0.7189, 0.9591, 0.8767], ["O", 0.673, 0.7308, 0.7263], ["O", 0.8279, 0.6212, 0.8957], ["O", 0.8714, 0.3762, 0.9765], ["O", 0.6667, 0.9272, 0.7892], ["O", 0.654, 0.1342, 0.4574]]}, "structure_after_r2scan": {"lattice_angstrom": [[10.88, 0.0, 0.0], [0.0, 10.88, 0.0], [0.0, 0.0, 30.184]], "sites_fractional": [["Si", 0.9716, 0.9791, 0.4455], ["Si", 0.2804, 0.2739, 0.448], ["Si", 0.9701, 0.4861, 0.4534], ["Si", 0.2374, 0.7705, 0.467], ["Si", 0.5369, 0.0406, 0.4521], ["Si", 0.7546, 0.2471, 0.4599], ["Si", 0.4816, 0.4816, 0.4518], ["Si", 0.7677, 0.7757, 0.4475], ["Si", 0.1228, 0.3805, 0.41], ["Si", 0.3843, 0.1295, 0.4051], ["Si", 0.123, 0.8694, 0.4081], ["Si", 0.3735, 0.6434, 0.4156], ["Si", 0.6291, 0.3736, 0.4098], ["Si", 0.8747, 0.136, 0.4072], ["Si", 0.6232, 0.8844, 0.4064], ["Si", 0.8735, 0.6275, 0.4057], ["Si", 0.0037, 0.254, 0.3616], ["Si", 0.2517, 0.9988, 0.3628], ["Si", 0.0018, 0.7484, 0.3604], ["Si", 0.2514, 0.5104, 0.365], ["Si", 0.5066, 0.2543, 0.3602], ["Si", 0.752, 0.0059, 0.3609], ["Si", 0.4984, 0.7527, 0.3631], ["Si", 0.7481, 0.4986, 0.3617], ["Si", 0.125, 0.125, 0.3154], ["Si", 0.375, 0.375, 0.3154], ["Si", 0.125, 0.625, 0.3154], ["Si", 0.375, 0.875, 0.3154], ["Si", 0.625, 0.125, 0.3154], ["Si", 0.875, 0.375, 0.3154], ["Si", 0.625, 0.625, 0.3154], ["Si", 0.875, 0.875, 0.3154], ["Si", 0.0, 0.0, 0.2703], ["Si", 0.25, 0.25, 0.2703], ["Si", 0.0, 0.5, 0.2703], ["Si", 0.25, 0.75, 0.2703], ["Si", 0.5, 0.0, 0.2703], ["Si", 0.75, 0.25, 0.2703], ["Si", 0.5, 0.5, 0.2703], ["Si", 0.75, 0.75, 0.2703], ["Si", 0.125, 0.375, 0.2253], ["Si", 0.375, 0.125, 0.2253], ["Si", 0.125, 0.875, 0.2253], ["Si", 0.375, 0.625, 0.2253], ["Si", 0.625, 0.375, 0.2253], ["Si", 0.875, 0.125, 0.2253], ["Si", 0.625, 0.875, 0.2253], ["Si", 0.875, 0.625, 0.2253], ["Si", 0.0, 0.25, 0.1802], ["Si", 0.25, 0.0, 0.1802], ["Si", 0.0, 0.75, 0.1802], ["Si", 0.25, 0.5, 0.1802], ["Si", 0.5, 0.25, 0.1802], ["Si", 0.75, 0.0, 0.1802], ["Si", 0.5, 0.75, 0.1802], ["Si", 0.75, 0.5, 0.1802], ["Si", 0.125, 0.125, 0.1352], ["Si", 0.375, 0.375, 0.1352], ["Si", 0.125, 0.625, 0.1352], ["Si", 0.375, 0.875, 0.1352], ["Si", 0.625, 0.125, 0.1352], ["Si", 0.875, 0.375, 0.1352], ["Si", 0.625, 0.625, 0.1352], ["Si", 0.875, 0.875, 0.1352], ["Si", 0.0006, 0.0004, 0.0878], ["Si", 0.2507, 0.2447, 0.087], ["Si", 0.998, 0.5012, 0.0909], ["Si", 0.255, 0.7457, 0.0904], ["Si", 0.4978, 0.9984, 0.0861], ["Si", 0.7525, 0.2443, 0.0896], ["Si", 0.5017, 0.4981, 0.089], ["Si", 0.7474, 0.7513, 0.0876], ["Si", 0.1194, 0.3752, 0.0458], ["Si", 0.3675, 0.1152, 0.0363], ["Si", 0.1277, 0.8668, 0.0458], ["Si", 0.3755, 0.6187, 0.0423], ["Si", 0.6245, 0.367, 0.0452], ["Si", 0.8714, 0.1204, 0.04], ["Si", 0.6256, 0.8738, 0.0382], ["Si", 0.8702, 0.6197, 0.0438], ["Si", 0.9808, 0.2702, 0.9994], ["Si", 0.2612, 0.9526, 0.9923], ["Si", 0.0182, 0.7253, 0.0027], ["Si", 0.2214, 0.5171, 0.0004], ["Si", 0.5201, 0.2303, 0.9976], ["Si", 0.7259, 0.0216, 0.9905], ["Si", 0.4848, 0.7552, 0.9955], ["Si", 0.7653, 0.472, 0.0], ["O", 0.9608, 0.2066, 0.6547], ["O", 0.1016, 0.922, 0.6539], ["O", 0.7354, 0.531, 0.5646], ["O", 0.2632, 0.898, 0.4984], ["Hf", 0.6064, 0.6486, 0.5367], ["O", 0.9338, 0.0001, 0.7435], ["O", 0.9998, 0.7214, 0.5834], ["O", 0.7174, 0.7952, 0.5969], ["Hf", 0.9479, 0.944, 0.8137], ["O", 0.4899, 0.0012, 0.5014], ["O", 0.5998, 0.1037, 0.8477], ["O", 0.1194, 0.3837, 0.7791], ["O", 0.7075, 0.5135, 0.9529], ["O", 0.997, 0.5262, 0.5062], ["Hf", 0.2451, 0.6173, 0.8494], ["Sc", 0.6015, 0.767, 0.7938], ["Sc", 0.8444, 0.6557, 0.719], ["Hf", 0.1688, 0.0667, 0.5249], ["Hf", 0.0957, 0.5237, 0.7344], ["Hf", 0.7003, 0.1542, 0.793], ["Hf", 0.5487, 0.0637, 0.646], ["O", 0.015, 0.4296, 0.6874], ["Hf", 0.6371, 0.6068, 0.8878], ["O", 0.7849, 0.2388, 0.5186], ["Hf", 0.7603, 0.9226, 0.7284], ["O", 0.9019, 0.0114, 0.5959], ["O", 0.1192, 0.6214, 0.9868], ["O", 0.4173, 0.2885, 0.8526], ["O", 0.7275, 0.1405, 0.6488], ["O", 0.5374, 0.6135, 0.604], ["O", 0.1189, 0.8864, 0.7866], ["O", 0.2508, 0.7392, 0.9035], ["O", 0.761, 0.9816, 0.9393], ["Hf", 0.8866, 0.6523, 0.8284], ["O", 0.3451, 0.3164, 0.7436], ["Hf", 0.7629, 0.1484, 0.5826], ["O", 0.4925, 0.2081, 0.6855], ["O", 0.7159, 0.1064, 0.7288], ["O", 0.2327, 0.6174, 0.7818], ["Hf", 0.8362, 0.4271, 0.9035], ["O", 0.6767, 0.4286, 0.876], ["O", 0.8737, 0.8332, 0.6792], ["Hf", 0.4085, 0.9058, 0.5464], ["O", 0.5061, 0.9812, 0.9099], ["O", 0.1218, 0.2056, 0.8322], ["Hf", 0.8564, 0.4143, 0.5407], ["O", 0.4257, 0.7209, 0.6721], ["O", 0.4266, 0.8109, 0.7727], ["O", 0.3506, 0.1136, 0.8023], ["O", 0.9267, 0.5529, 0.7666], ["O", 0.081, 0.1757, 0.5684], ["O", 0.2737, 0.1759, 0.9057], ["O", 0.8338, 0.0782, 0.8345], ["Sc", 0.0837, 0.3692, 0.6319], ["Hf", 0.3549, 0.565, 0.6337], ["O", 0.632, 0.925, 0.6764], ["Hf", 0.6051, 0.7548, 0.65], ["O", 0.2605, 0.7125, 0.6048], ["O", 0.7715, 0.3281, 0.5981], ["O", 0.4565, 0.7469, 0.5292], ["Hf", 0.089, 0.8299, 0.907], ["Hf", 0.3418, 0.3431, 0.9115], ["O", 0.1849, 0.9605, 0.9455], ["O", 0.5458, 0.5167, 0.4992], ["O", 0.8572, 0.2608, 0.7691], ["O", 0.7062, 0.3759, 0.6895], ["Hf", 0.2908, 0.9441, 0.781], ["O", 0.493, 0.5474, 0.7445], ["O", 0.3757, 0.8539, 0.9762], ["O", 0.9365, 0.4757, 0.8469], ["Hf", 0.8867, 0.8336, 0.6125], ["O", 0.87, 0.8783, 0.4615], ["Hf", 0.4251, 0.8149, 0.8999], ["O", 0.5301, 0.706, 0.9455], ["Hf", 0.9764, 0.317, 0.8165], ["Hf", 0.0728, 0.09, 0.6245], ["O", 0.259, 0.5502, 0.6928], ["Hf", 0.6645, 0.4686, 0.6285], ["Hf", 0.2923, 0.8617, 0.6449], ["O", 0.593, 0.0959, 0.5823], ["O", 0.2476, 0.9826, 0.5827], ["O", 0.4911, 0.4403, 0.6546], ["O", 0.0528, 0.2097, 0.9588], ["O", 0.2214, 0.4783, 0.5999], ["O", 0.1982, 0.2195, 0.6497], ["O", 0.8456, 0.8412, 0.8546], ["O", 0.6008, 0.8046, 0.8664], ["O", 0.2654, 0.4605, 0.9534], ["O", 0.065, 0.7012, 0.8544], ["Hf", 0.8212, 0.2367, 0.6982], ["O", 0.2472, 0.8275, 0.7134], ["O", 0.4759, 0.2951, 0.9515], ["Hf", 0.058, 0.8652, 0.7195], ["O", 0.5997, 0.2951, 0.7745], ["O", 0.37, 0.0211, 0.6678], ["O", 0.0225, 0.0289, 0.4931], ["O", 0.4722, 0.8852, 0.6117], ["O", 0.6993, 0.6309, 0.8209], ["O", 0.8568, 0.3899, 0.4695], ["Sc", 0.082, 0.148, 0.8986], ["Hf", 0.4201, 0.0949, 0.8663], ["O", 0.9309, 0.271, 0.8818], ["O", 0.4317, 0.642, 0.8618], ["O", 0.9779, 0.7887, 0.9558], ["O", 0.0352, 0.6868, 0.7086], ["O", 0.7181, 0.7236, 0.4944], ["O", 0.7335, 0.6116, 0.6605], ["O", 0.9925, 0.4514, 0.5831], ["O", 0.8865, 0.7906, 0.7713], ["O", 0.628, 0.1338, 0.9834], ["O", 0.0499, 0.9788, 0.8707], ["Hf", 0.361, 0.6669, 0.7355], ["O", 0.2124, 0.0642, 0.7356], ["Hf", 0.2746, 0.2919, 0.807], ["Hf", 0.5248, 0.3734, 0.7236], ["Hf", 0.114, 0.6001, 0.5593], ["O", 0.2434, 0.1986, 0.4929], ["O", 0.2421, 0.439, 0.8584], ["O", 0.3428, 0.9227, 0.849], ["O", 0.1893, 0.6732, 0.5046], ["Hf", 0.3082, 0.1745, 0.6986], ["O", 0.3743, 0.3814, 0.4648], ["Hf", 0.7016, 0.962, 0.8772], ["O", 0.6754, 0.7481, 0.7287], ["O", 0.8211, 0.6202, 0.8934], ["O", 0.877, 0.3754, 0.9771], ["O", 0.6747, 0.9411, 0.7881], ["O", 0.6466, 0.1362, 0.4634]]}, "definitions": "The barrier for holes is the channel's valence edge less the insulator's, and that for electrons is the insulator's conduction edge less the channel's. By our own rule, the glass's valence edge passes over one filled level for every 20 anions, which in oxides usually puts it 0.2 to 0.7 eV under the highest, and with nitrogen can put it further. Its conduction edge passes over up to as many empty levels that are spread over fewer than ten atoms.", "run_times": ["r²SCAN and HSE06 on the channel's crystal in our DFT code (8 atoms): 26 s on 16 vCPUs (Intel Xeon).", "melt, quench and vibrations of the glass with PET-MAD, 6 runs (106 atoms): 2,211 to 2,326 s each on 4 vCPUs (AMD EPYC).", "r²SCAN relaxation of the glass in our DFT code, 6 runs (106 atoms): 157 to 809 s each on 16 vCPUs (AMD EPYC, Intel Xeon).", "levels of the glass in our DFT code, once with HSE06 and twice with dielectric-dependent PBE0, 6 runs (106 atoms): 526 to 819 s each on 16 vCPUs (AMD EPYC, Intel Xeon).", "melt and quench of the insulator on the channel with PET-MAD, 4 runs (216 atoms): 538 to 794 s each on 16 vCPUs (AMD EPYC, Intel Xeon).", "r²SCAN dynamics of the stack in our DFT code, 156 runs (216 atoms): 616 to 4,012 s each on 16 vCPUs (AMD EPYC, Intel Xeon).", "r²SCAN relaxation of the stack in our DFT code, 8 runs (216 atoms): 169 to 256 s each on 16 vCPUs (AMD EPYC, Intel Xeon)."]}